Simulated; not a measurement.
{"material": "Mo(110) on Sr-ended SrHfO₃(010) (orthorhombic perovskite structure)", "family": "metal films on oxides and halides", "design": {"metal": "Mo(110)", "substrate": "SrHfO3(010):Sr"}, "interface": "Mo(110) on Sr-ended SrHfO₃(010) (orthorhombic perovskite structure)", "metal_structure": "bcc", "model": "A clean film on a clean face, at 0 K. It is strained to a common cell with at least six of its atoms to a layer, and never to a smaller one or a multiple of that, even where the two lattices match, so it usually meets the face at many different sites. The work of adhesion is the work to part them, or twice the metal's surface energy if that is less. The contact angle follows from it by the Young–Dupré equation.", "method": "r²SCAN+rVV10 with PAW at 450 eV, in the DFT code. The learned potential PET-MAD searched for the face's reconstruction and the film's placing, and DFT relaxed the lowest that it found, with the ceramic's lower half held and the film's outer layers rigid. There is no dipole correction. Each material's crystal and surface energy, and an insulator's band edges, were calculated once beforehand, and aren't among this design's timed runs.", "check_against_measurements": {"summary": "The work of adhesion was compared with published wetting, mostly read at second hand (Harding 1970, Ogino 1973, Li 1992, Gladkikh 2015, and others). Nearly all is of liquid drops, whose works were divided by 0.78, the median ratio of the liquids' measured tensions to the calculated surface energies. On 46 pairs, changes were 0.73 J/m² off, against 0.84 for predicting none, but changes of substrate alone were no better than predicting none, and Fe, Co and Ni on silica came out about 1 J/m² too low. So the least change is supported only for a change of metal. A single contact angle, fitted to all pairs, does better, at 0.60. Pairs that reacted in the laboratory were left out, though some are allowed here, such as Ti on MgO. The angle was not scored, and the height and the barrier are unchecked. Three pairs that were found later, on Y₂O₃ and BaTiO₃, were missed by 0.4 to 0.6 J/m², and leave those figures nearly as they are. Only 16 of the listed crystals were compared, so the rest are unchecked, as are films of Sb, Bi and compounds.", "properties": {"work of adhesion": {"bar": "missed, with an error in a change of 0.73 J/m² where at most 0.45 was allowed, and 73% of signs right where 80% were needed", "least_change_taken_as_resolved": "0.8 J/m²"}}, "failed": {"a work of adhesion's change between two substrates": "an error in a change of 0.68 J/m², against a bar of 0.45 and 0.60 for predicting no change"}}, "known_limit": "The work to part is the strained film's, while the metal's surface energy is the unstrained one. The contact angle, the cap on the work of adhesion and any interface energy therefore mix the two, and may be biased where the strain changes the film's area by over 5%, as it does in this cell. The size of that bias wasn't calculated.", "warnings": ["This face's ending names its highest atoms, or an ionic crystal's highest cation, which needn't make up its whole outer plane."], "work_of_adhesion_J_per_m2": 1.12, "work_to_part_J_per_m2": 1.12, "work_to_part_before_sides_relax_J_per_m2": 1.81, "work_to_part_by_PET_MAD_J_per_m2": 0.76, "given_back_as_sides_relax_J_per_m2": {"film": 0.47, "ceramic": 0.22}, "contact_angle_degrees": 132, "metal_surface_energy_J_per_m2": 3.37, "ceramic_surface_energy_mean_of_both_faces_J_per_m2": 1.52, "first_layer_above_highest_ceramic_atom_angstrom": 2.41, "first_layer_to_nearest_ceramic_atom": {"Mo–Sr": {"least_angstrom": 2.96, "mean_angstrom": 3.23, "film_atoms": 9, "film_atoms_near_the_least": 5, "near_means_within_angstrom": 0.35}, "Mo–O": {"least_angstrom": 2.13, "mean_angstrom": 2.96, "film_atoms": 9, "film_atoms_near_the_least": 4, "near_means_within_angstrom": 0.35}, "Mo–Hf": {"least_angstrom": 4.22, "mean_angstrom": 4.75, "film_atoms": 9, "film_atoms_near_the_least": 4, "near_means_within_angstrom": 0.35}}, "in_the_top_angstrom_of_a_cell_of_the_bare_face": "2 O and 2 Sr", "area_angstrom2": 66.5, "film_principal_strains": [0.0594, -0.0014], "angle_as_laid_between_film_shortest_in_plane_bond_and_face_shortest_repeat_degrees": 26.5, "k_mesh": [3, 3, 1], "electron_barrier_with_HSE06_edges_eV": 1.72, "ceramic_HSE06_gap_on_its_mesh_eV": 5.88, "barrier_range_over_the_middle_atoms_eV": 0.71, "barrier_definition": "The bulk's HSE06 conduction edge, lined up on the electrostatic potential at the slab's middle atoms, less the slab's r²SCAN+rVV10 Fermi level. The range is the span of those atoms' line-ups. That span is between single sites of a thin, relaxed slab, and isn't the mean's error. In 173 test designs the innermost atoms alone moved the mean by at most about 0.25 eV.", "bulk_HSE06_and_r2SCAN_edges_seconds_on_16_CPUs": 79, "crystals": ["SrHfO₃ is indexed in Pnma, with a = 5.781 Å, b = 8.139 Å, c = 5.754 Å, as DFT relaxed it. It started from the Materials Project's entry mp-3378, which PET-MAD relaxed first."], "structure_relaxed_by_PET_MAD": {"cell_angstrom": [[5.754, 5.781, 0.0], [-5.754, 5.781, 0.0], [0.0, 0.0, 26.344]], "elements": ["Sr", "Sr", "Sr", "Sr", "O", "O", "O", "O", "O", "O", "O", "O", "Hf", "Hf", "Hf", "Hf", "O", "O", "O", "O", "Sr", "Sr", "Sr", "Sr", "O", "O", "O", "O", "O", "O", "O", "O", "Hf", "Hf", "Hf", "Hf", "O", "O", "O", "O", "Mo", "Mo", "Mo", "Mo", "Mo", "Mo", "Mo", "Mo", "Mo", "Mo", "Mo", "Mo", "Mo", "Mo", "Mo", "Mo", "Mo", "Mo", "Mo", "Mo", "Mo", "Mo", "Mo", "Mo", "Mo", "Mo", "Mo", "Mo", "Mo", "Mo", "Mo", "Mo", "Mo", "Mo", "Mo", "Mo"], "positions_angstrom": [[-0.122, 5.729, 11.606], [0.046, 0.077, 11.531], [-2.902, 2.901, 11.531], [2.976, 3.009, 11.572], [-0.438, 2.754, 11.857], [-0.222, 9.075, 11.858], [-2.648, 5.42, 11.837], [3.337, 5.724, 11.849], [1.463, 7.261, 10.062], [1.555, 1.541, 10.046], [-4.413, 4.426, 9.851], [1.348, 4.397, 10.089], [-2.881, 5.742, 9.82], [2.865, 5.762, 9.8], [0.004, 8.695, 9.797], [0.005, 2.86, 9.792], [-1.352, 1.331, 9.492], [-1.352, 7.14, 9.736], [-1.495, 4.24, 9.479], [4.172, 4.203, 9.462], [2.909, 8.519, 7.725], [-2.844, 8.519, 7.725], [-0.032, 5.629, 7.725], [-0.032, 11.41, 7.725], [2.471, 5.868, 7.725], [-3.282, 5.868, 7.725], [0.405, 8.758, 7.725], [0.405, 2.977, 7.725], [-1.515, 4.258, 6.043], [-1.515, 10.039, 6.043], [4.392, 7.149, 6.042], [-1.362, 7.149, 6.042], [0.056, 8.648, 5.801], [0.056, 2.867, 5.801], [-2.933, 5.758, 5.801], [2.821, 5.758, 5.801], [1.328, 10.22, 5.5], [1.328, 4.439, 5.5], [1.549, 7.33, 5.503], [-4.205, 7.33, 5.503], [3.145, 10.356, 14.212], [1.807, 7.726, 14.416], [6.315, 10.854, 14.506], [1.244, 12.224, 14.417], [-0.158, 9.395, 13.962], [4.368, 12.895, 14.461], [5.172, 8.502, 13.96], [-2.26, 11.512, 13.957], [2.452, 14.816, 14.502], [4.665, 10.535, 16.418], [3.433, 8.019, 16.347], [2.147, 5.492, 16.478], [2.762, 12.5, 16.462], [1.493, 9.958, 16.377], [0.203, 7.431, 16.444], [0.845, 14.423, 16.473], [-0.428, 11.876, 16.281], [-1.691, 9.389, 16.419], [3.09, 10.282, 18.622], [1.811, 7.712, 18.622], [6.286, 10.924, 18.622], [1.172, 12.209, 18.622], [-0.107, 9.639, 18.622], [4.368, 12.851, 18.622], [5.008, 8.355, 18.622], [-2.025, 11.566, 18.622], [2.451, 14.778, 18.622], [4.688, 10.603, 20.844], [3.41, 8.033, 20.844], [2.131, 5.464, 20.844], [2.77, 12.53, 20.844], [1.492, 9.96, 20.844], [0.213, 7.391, 20.844], [0.852, 14.457, 20.844], [-0.426, 11.887, 20.844], [-1.705, 9.318, 20.844]]}, "structure_relaxed_by_DFT": {"cell_angstrom": [[5.754, 5.781, 0.0], [-5.754, 5.781, 0.0], [0.0, 0.0, 26.344]], "elements": ["Sr", "Sr", "Sr", "Sr", "O", "O", "O", "O", "O", "O", "O", "O", "Hf", "Hf", "Hf", "Hf", "O", "O", "O", "O", "Sr", "Sr", "Sr", "Sr", "O", "O", "O", "O", "O", "O", "O", "O", "Hf", "Hf", "Hf", "Hf", "O", "O", "O", "O", "Mo", "Mo", "Mo", "Mo", "Mo", "Mo", "Mo", "Mo", "Mo", "Mo", "Mo", "Mo", "Mo", "Mo", "Mo", "Mo", "Mo", "Mo", "Mo", "Mo", "Mo", "Mo", "Mo", "Mo", "Mo", "Mo", "Mo", "Mo", "Mo", "Mo", "Mo", "Mo", "Mo", "Mo", "Mo", "Mo"], "positions_angstrom": [[-0.144, 5.695, 11.561], [0.058, 0.078, 11.531], [-2.918, 2.882, 11.521], [2.999, 3.035, 11.555], [-0.474, 2.767, 11.838], [-0.236, 9.085, 11.836], [-2.632, 5.374, 11.818], [3.372, 5.734, 11.824], [1.457, 7.25, 10.054], [1.557, 1.538, 10.057], [-4.414, 4.424, 9.835], [1.358, 4.39, 10.083], [-2.883, 5.737, 9.81], [2.875, 5.762, 9.799], [0.001, 8.692, 9.8], [0.006, 2.856, 9.789], [-1.351, 1.335, 9.476], [-1.358, 7.136, 9.693], [-1.486, 4.243, 9.465], [4.172, 4.202, 9.444], [2.909, 8.519, 7.725], [-2.844, 8.519, 7.725], [-0.032, 5.629, 7.725], [-0.032, 11.41, 7.725], [2.471, 5.868, 7.725], [-3.282, 5.868, 7.725], [0.405, 8.758, 7.725], [0.405, 2.977, 7.725], [-1.515, 4.258, 6.043], [-1.515, 10.039, 6.043], [4.392, 7.149, 6.042], [-1.362, 7.149, 6.042], [0.056, 8.648, 5.801], [0.056, 2.867, 5.801], [-2.933, 5.758, 5.801], [2.821, 5.758, 5.801], [1.328, 10.22, 5.5], [1.328, 4.439, 5.5], [1.549, 7.33, 5.503], [-4.205, 7.33, 5.503], [3.135, 10.411, 14.174], [1.752, 7.718, 14.394], [6.299, 10.922, 14.437], [1.255, 12.268, 14.391], [-0.167, 9.469, 14.028], [4.357, 12.889, 14.415], [5.169, 8.494, 13.969], [-2.237, 11.531, 13.998], [2.419, 14.799, 14.449], [4.661, 10.568, 16.389], [3.425, 8.055, 16.316], [2.119, 5.484, 16.436], [2.766, 12.517, 16.427], [1.487, 9.979, 16.366], [0.197, 7.444, 16.418], [0.839, 14.464, 16.442], [-0.456, 11.892, 16.285], [-1.688, 9.386, 16.387], [3.082, 10.297, 18.564], [1.804, 7.727, 18.564], [6.279, 10.939, 18.564], [1.164, 12.224, 18.564], [-0.114, 9.654, 18.564], [4.361, 12.866, 18.564], [5.0, 8.37, 18.564], [-2.032, 11.581, 18.564], [2.443, 14.793, 18.564], [4.681, 10.618, 20.786], [3.402, 8.048, 20.786], [2.123, 5.479, 20.786], [2.763, 12.545, 20.786], [1.484, 9.975, 20.786], [0.206, 7.406, 20.786], [0.845, 14.472, 20.786], [-0.434, 11.902, 20.786], [-1.712, 9.333, 20.786]]}, "run_times": ["search of a film's placings with PET-MAD (76 atoms): 47 s on 16 vCPUs (AMD EPYC).", "r²SCAN+rVV10 relaxation of a slab, 5 runs (36 to 76 atoms): 65 to 200 s each on 16 vCPUs (AMD EPYC, Intel Xeon).", "r²SCAN+rVV10 levels of a slab (76 atoms): 41 s on 16 vCPUs (AMD EPYC)."]}